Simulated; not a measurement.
{"formula": "BaMgAsF", "space_group": "P4/nmm", "property": "lattice thermal conductivity", "of": {"temperature_K": 300}, "method": {"name": "the phonons' Boltzmann equation with three-phonon, four-phonon and isotope scattering, and wave-like tunnelling between branches, on forces from r²SCAN", "program": "The DFT code, phono3py 4.13 and FourPhonon 1.3, with our own scripts for the force constants", "known_error": "In our test of r²SCAN near 300 K on 44 crystals that are bonded in three dimensions, it lay typically 13% above single crystals' measured values and 50% above polycrystals', and one in ten was off by a factor of 2."}, "notes": ["The crystal is taken as perfectly ordered, and any mixing of its elements on one kind of site, as in a solid solution, would usually lower the conductivity, and greatly if their masses differ widely.", "The conductivity is a mean over directions, for the perfect lattice as it is at 0 K, whether or not that survives to this temperature.", "The force constants were fitted to the forces in 90 randomly displaced supercells, with Born charges found by perturbation theory with r²SCAN.", "The strongest bonds set the cubic forces' share, which says little of a loosely held atom.", "The carriers' medians are weighted by the heat that each mode carries, and that of the free path needn't be the product of the other two. These medians follow whichever modes still carry the heat, so more scattering can raise them.", "The carriers' speed along a direction is only its part that way, and the figures that name no direction are of the mean.", "Branches are counted from the lowest at each wavevector.", "The phonons' mesh has 1,183 wavevectors, and a listed mode's share of the heat is that of all its equivalent wavevectors together. The modes nearest Γ also stand for the longer waves that the mesh misses, so their shares, and those of the lowest frequencies, depend on the mesh.", "Tunnelling between branches is in the conductivity, and is left out of the shares of the heat and of the medians.", "The grains' walls are taken to scatter every phonon. The values by axis within one grain include tunnelling.", "Wavevectors q are in the reciprocal axes of the conventional cell.", "The remaining notes are on the crystal's structure and ground state.", "The gap in r²SCAN is typically 20 to 30% too narrow, by our tests."], "caution": "Some of these results are doubtful; see the notes after them.", "structure": {"origin_choice": 2, "cell": {"a": 4.397, "c": 9.608}, "sites": [["Ba", "2c", 0.25, 0.25, 0.346], ["Mg", "2a", 0.75, 0.25, 0], ["As", "2c", 0.25, 0.25, 0.8401], ["F", "2b", 0.75, 0.25, 0.5]], "relaxed_in": "r²SCAN", "starting_structure": "a calculated one, made by putting other elements into a structure from the Materials Project or the Crystallography Open Database and relaxing it with the learned potential PET-OMat"}, "values": {"conductivity_W_per_m_K": 5.2, "conductivity_by_axis_W_per_m_K": {"a": 6.4, "b": 6.4, "c": 2.7}, "isotopically_pure_conductivity_W_per_m_K": 5.3, "conductivity_in_100_nm_grains_W_per_m_K": 3.5, "conductivity_by_axis_within_one_100_nm_grain_W_per_m_K": {"a": 4.7, "b": 4.7, "c": 1.2}, "frequency_below_which_heat_is_carried_in_100_nm_grains_cm-1": {"50%": 77, "90%": 241}, "percent_of_heat_by_the_lowest_three_branches_in_100_nm_grains": 45, "lattice_thermal_diffusivity_mm2_per_s": 3.1, "isochoric_heat_capacity_MJ_per_m3_K": 1.67, "heat_carriers": {"median_free_path_nm": 19, "median_speed_km_per_s": 2.0, "median_lifetime_ps": 11, "percent_of_heat_capacity_that_carries_half_the_heat": 2.9}, "heat_carriers_along_the_best_direction": {"median_speed_km_per_s": 1.5, "median_lifetime_ps": 8.9, "percent_of_heat_capacity_that_carries_half_the_heat": 3.1}, "heat_carriers_along_the_worst_direction": {"median_speed_km_per_s": 2.1, "median_lifetime_ps": 48, "percent_of_heat_capacity_that_carries_half_the_heat": 0.13}, "frequency_below_which_heat_is_carried_cm-1": {"50%": 55, "90%": 224}, "percent_of_heat_by_frequency_cm-1": {"0 to 50": 45, "50 to 100": 29, "100 to 150": 11, "150 to 200": 1, "200 to 250": 8, "250 to 300": 3, "over 300": 2}, "percent_of_heat_by_branch": {"1": 22, "2": 17, "3": 22, "4": 4, "5": 6, "6": 5, "7 to 24": 25}, "modes_that_carry_the_most_heat": [{"branch": 3, "at": "q = (1/13, 0, 0)", "equivalent_wavevectors": 4, "frequency_cm-1": 27, "speed_km_per_s": 4.5, "lifetime_ps": 82, "percent_of_heat": 4.8}, {"branch": 3, "at": "q = (0, 0, 1/7)", "equivalent_wavevectors": 2, "frequency_cm-1": 18, "speed_km_per_s": 3.7, "lifetime_ps": 270, "percent_of_heat": 4.3}, {"branch": 1, "at": "q = (1/13, 0, 1/7)", "equivalent_wavevectors": 8, "frequency_cm-1": 17, "speed_km_per_s": 2.2, "lifetime_ps": 160, "percent_of_heat": 3.6}, {"branch": 1, "at": "q = (1/13, 0, 0)", "equivalent_wavevectors": 4, "frequency_cm-1": 15, "speed_km_per_s": 2.5, "lifetime_ps": 140, "percent_of_heat": 2.6}, {"branch": 2, "at": "q = (1/13, 1/13, 0)", "equivalent_wavevectors": 4, "frequency_cm-1": 25, "speed_km_per_s": 2.8, "lifetime_ps": 130, "percent_of_heat": 2.6}, {"branch": 3, "at": "q = (1/13, 0, 1/7)", "equivalent_wavevectors": 8, "frequency_cm-1": 34, "speed_km_per_s": 4.2, "lifetime_ps": 24, "percent_of_heat": 2.0}, {"branch": 2, "at": "q = (1/13, 1/13, 1/7)", "equivalent_wavevectors": 8, "frequency_cm-1": 28, "speed_km_per_s": 2.7, "lifetime_ps": 43, "percent_of_heat": 1.3}, {"branch": 2, "at": "q = (1/13, 0, 1/7)", "equivalent_wavevectors": 8, "frequency_cm-1": 19, "speed_km_per_s": 2.4, "lifetime_ps": 48, "percent_of_heat": 1.3}], "heat_capacity_weighted_anharmonic_linewidth_percent_of_frequency": 1.5, "cubic_forces_at_classical_thermal_displacements_percent_of_harmonic": 19, "four_phonon_percent_of_heat_carrying_phonons_scattering": 7, "tunnelling_percent_of_conductivity": 2}, "ground_state": {"method": "r²SCAN", "program": "dft", "energy_above_hull_meV_per_atom": 0, "magnetic_order": "none"}, "notes_on_the_results": {"notes": ["The conductivity would be 9% higher without four-phonon scattering, and 5% lower in the relaxation-time approximation.", "Our own correction for the longest sound waves, which phono3py's mesh samples poorly, gives 10% of the conductivity.", "By the fitted force constants, the lowest optical mode at Γ is 66 cm⁻¹, moving the atoms mostly perpendicular to c, with 45% of its kinetic energy on As, 35% on Ba and 16% on Mg; and the lowest mode of the waves that double the cell, at Z, is 39 cm⁻¹, moving the atoms mostly perpendicular to c, with 88% of its kinetic energy on Ba and 11% on F. Under 40 cm⁻¹ the fit can be off by tens of cm⁻¹, and can hide a weak instability. A mode can be low because its atoms are heavy, so these shares needn't show which atom is held most loosely.", "A separate calculation of its harmonic spectrum, by frozen waves, found no imaginary mode at its own wavevectors."]}, "run_times": {"this_property": ["Drawing of randomly displaced supercells: 1 s on 4 vCPUs (AMD EPYC).", "r²SCAN single point, 56 runs: from 8 s (40 atoms, 8 k-points) to 22 s (40 atoms, 3×3×3 k-mesh) on 16 vCPUs (AMD EPYC), summing to 9.7 min.", "r²SCAN single point, 38 runs: from 14 s (24 atoms, 12 k-points) to 31 s (40 atoms, 6 k-points) on 4 vCPUs (AMD EPYC), summing to 13 min.", "r²SCAN DFPT permittivity and Born charges with their ground state (8 atoms, 72 k-points, further k-points of its own for the field's response): 53 s on 4 vCPUs (AMD EPYC).", "phono3py and FourPhonon, phonon Boltzmann transport with three-phonon scattering and randomly sampled four-phonon processes, after a fit of force constants to given forces (8 atoms, 1,183 three-phonon q-points): 2.7 min on 16 vCPUs (AMD EPYC).", "Together these used 4.3 vCPU-hours."]}}